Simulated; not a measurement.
{"material": "amorphous Nd₀.₇Ca₀.₃O₁.₃₅ on GaN", "family": "amorphous insulators on GaN and silicon carbide", "design": {"channel": "GaN", "host": "Nd", "guest": "Ca", "share": 0.3, "nitrogen": 0}, "what": "one periodic stack of amorphous Nd₀.₇Ca₀.₃O₁.₃₅ and GaN(0001), with two interfaces", "formula": "Ca13Ga120Nd30H18N120O67", "method": "Quenched from the melt with the learned potential PET-MAD, and partly relaxed in r²SCAN (our DFT code) with the channel's inner planes held. The barriers use this stack's line-up, HSE06 edges for the channel, and dielectric-dependent PBE0 edges for the vibrating glass. The channel is two mirrored halves, whose backs are capped with hydrogen and face each other across a gap.", "check_against_measurements": {"summary": "Barriers for holes were compared with 18 photoemission values from three groups, mostly of simple oxides on GaN. A change of insulator within one group's values was 0.63 eV off, against 1.03 eV for predicting no change, but among the metal oxides alone it was hardly better than predicting no change. Barriers for electrons failed the same check (1.6 eV off, no better than no change), and oxynitrides, the interface's own dipole and the other properties are unchecked.", "properties": {"barrier for holes": {"bar": "missed, with an error in a change of 0.63 eV, where 0.5 was allowed and predicting no change gives 1.03", "least_change_taken_as_resolved": "0.65 eV"}}, "failed": {"barrier for electrons": "an error in a change of 1.63 eV, against a bar of 0.50 and 1.60 for predicting no change"}}, "known_limit": "Against 12 measured cases on GaN and SiC, ten of this method's conduction edges were within about 0.8 eV, as often high as low. MgO's was about 3 eV too low, and that of an oxide of Al and Ti 1.5 eV too high. So a change in the barrier for electrons between insulators was no better than predicting none. Where our DFT code holds a lanthanide's 4f shell in the core, it uses pslibrary's PAW files with an added f projector. That projector was set by agreement with VASP, so a repeat in VASP isn't wholly independent.", "caveats": ["The learned potential treated Nd as La. DFT has Nd with its 4f shell in the core, so the edges leave out any 4f levels.", "By our own rule, a cell is partly crystallised if its cations' strongest Bragg peak is over half a perfect crystal's. Glassy ones have 0.15 to 0.4 of it, and some lie between.", "The hybrid's gaps of these glasses can miss those of real films by about 2 eV either way. Silica's is 9.9 eV against a measured 8.9 (Afanas'ev and Stesmans, 2000), and MgO's barriers on GaN are 2.3 eV for holes and 0.1 for electrons, against a measured 1.2 and 2.8 (Supardan and colleagues, 2019)."], "quench_ps": 13.8, "partly_crystallised": false, "strongest_bragg_peak_of_the_cations": 0.295, "barriers_ev": {"electrons": 2.146, "holes": -0.336}, "r2scan_gap_at_one_k_point_ev": 1.285, "largest_force_left_ev_angstrom": 0.273, "structure_from_learned_potential": {"lattice_angstrom": [[9.567, 5.524, 0.0], [-9.567, 5.524, 0.0], [0.0, 0.0, 49.357]], "sites_fractional": [["Ga", 0.9995, 0.4986, 0.5689], ["Ga", 0.1655, 0.8308, 0.5699], ["Ga", 0.0001, 0.997, 0.5612], ["Ga", 0.1661, 0.324, 0.5713], ["Ga", 0.3326, 0.6633, 0.572], ["Ga", 0.3429, 0.1659, 0.5701], ["Ga", 0.4998, 0.4995, 0.5595], ["Ga", 0.6628, 0.8333, 0.5687], ["Ga", 0.4975, 0.9947, 0.5691], ["Ga", 0.6686, 0.3336, 0.5602], ["Ga", 0.8187, 0.6582, 0.5693], ["Ga", 0.8371, 0.1695, 0.572], ["N", 0.1678, 0.6649, 0.5565], ["N", 0.3317, 0.9969, 0.5558], ["N", 0.1719, 0.1627, 0.556], ["N", 0.3289, 0.4945, 0.5565], ["N", 0.4955, 0.8282, 0.5556], ["N", 0.5014, 0.3334, 0.5534], ["N", 0.6637, 0.6688, 0.5535], ["N", 0.8335, 0.0016, 0.5561], ["N", 0.6677, 0.1647, 0.5561], ["N", 0.8347, 0.5014, 0.5544], ["N", 0.9932, 0.8249, 0.5565], ["N", 0.0029, 0.3314, 0.5568], ["Ga", 0.1676, 0.6668, 0.5167], ["Ga", 0.333, 0.9991, 0.5163], ["Ga", 0.1694, 0.1686, 0.5155], ["Ga", 0.3297, 0.5002, 0.5156], ["Ga", 0.4983, 0.8318, 0.5163], ["Ga", 0.4986, 0.3315, 0.5134], ["Ga", 0.6687, 0.6693, 0.5143], ["Ga", 0.8316, 0.0006, 0.5155], ["Ga", 0.6668, 0.1636, 0.5154], ["Ga", 0.836, 0.5022, 0.5147], ["Ga", 0.0001, 0.8306, 0.5155], ["Ga", 0.0001, 0.3328, 0.5168], ["N", 0.0, 0.5, 0.5029], ["N", 0.1667, 0.8333, 0.5029], ["N", 0.0, 0.0, 0.5029], ["N", 0.1667, 0.3333, 0.5029], ["N", 0.3333, 0.6667, 0.5029], ["N", 0.3333, 0.1667, 0.5029], ["N", 0.5, 0.5, 0.5029], ["N", 0.6667, 0.8333, 0.5029], ["N", 0.5, 0.0, 0.5029], ["N", 0.6667, 0.3333, 0.5029], ["N", 0.8333, 0.6667, 0.5029], ["N", 0.8333, 0.1667, 0.5029], ["Ga", 0.0, 0.5, 0.4632], ["Ga", 0.1667, 0.8333, 0.4632], ["Ga", 0.0, 0.0, 0.4632], ["Ga", 0.1667, 0.3333, 0.4632], ["Ga", 0.3333, 0.6667, 0.4632], ["Ga", 0.3333, 0.1667, 0.4632], ["Ga", 0.5, 0.5, 0.4632], ["Ga", 0.6667, 0.8333, 0.4632], ["Ga", 0.5, 0.0, 0.4632], ["Ga", 0.6667, 0.3333, 0.4632], ["Ga", 0.8333, 0.6667, 0.4632], ["Ga", 0.8333, 0.1667, 0.4632], ["N", 0.1667, 0.6667, 0.4503], ["N", 0.3333, 1.0, 0.4503], ["N", 0.1667, 0.1667, 0.4503], ["N", 0.3333, 0.5, 0.4503], ["N", 0.5, 0.8333, 0.4503], ["N", 0.5, 0.3333, 0.4503], ["N", 0.6667, 0.6667, 0.4503], ["N", 0.8333, 1.0, 0.4503], ["N", 0.6667, 0.1667, 0.4503], ["N", 0.8333, 0.5, 0.4503], ["N", 0.0, 0.8333, 0.4503], ["N", 1.0, 0.3333, 0.4503], ["Ga", 0.1667, 0.6667, 0.4106], ["Ga", 0.3333, 1.0, 0.4106], ["Ga", 0.1667, 0.1667, 0.4106], ["Ga", 0.3333, 0.5, 0.4106], ["Ga", 0.5, 0.8333, 0.4106], ["Ga", 0.5, 0.3333, 0.4106], ["Ga", 0.6667, 0.6667, 0.4106], ["Ga", 0.8333, 1.0, 0.4106], ["Ga", 0.6667, 0.1667, 0.4106], ["Ga", 0.8333, 0.5, 0.4106], ["Ga", 0.0, 0.8333, 0.4106], ["Ga", 1.0, 0.3333, 0.4106], ["N", 0.0, 0.5, 0.3976], ["N", 0.1667, 0.8333, 0.3976], ["N", 0.0, 0.0, 0.3976], ["N", 0.1667, 0.3333, 0.3976], ["N", 0.3333, 0.6667, 0.3976], ["N", 0.3333, 0.1667, 0.3976], ["N", 0.5, 0.5, 0.3976], ["N", 0.6667, 0.8333, 0.3976], ["N", 0.5, 0.0, 0.3976], ["N", 0.6667, 0.3333, 0.3976], ["N", 0.8333, 0.6667, 0.3976], ["N", 0.8333, 0.1667, 0.3976], ["Ga", 0.0, 0.5, 0.358], ["Ga", 0.1667, 0.8333, 0.358], ["Ga", 0.0, 0.0, 0.358], ["Ga", 0.1667, 0.3333, 0.358], ["Ga", 0.3333, 0.6667, 0.358], ["Ga", 0.3333, 0.1667, 0.358], ["Ga", 0.5, 0.5, 0.358], ["Ga", 0.6667, 0.8333, 0.358], ["Ga", 0.5, 0.0, 0.358], ["Ga", 0.6667, 0.3333, 0.358], ["Ga", 0.8333, 0.6667, 0.358], ["Ga", 0.8333, 0.1667, 0.358], ["N", 0.1667, 0.6667, 0.345], ["N", 0.3333, 1.0, 0.345], ["N", 0.1667, 0.1667, 0.345], ["N", 0.3333, 0.5, 0.345], ["N", 0.5, 0.8333, 0.345], ["N", 0.5, 0.3333, 0.345], ["N", 0.6667, 0.6667, 0.345], ["N", 0.8333, 1.0, 0.345], ["N", 0.6667, 0.1667, 0.345], ["N", 0.8333, 0.5, 0.345], ["N", 0.0, 0.8333, 0.345], ["N", 1.0, 0.3333, 0.345], ["H", 0.3333, 1.0, 0.3244], ["H", 0.1667, 0.1667, 0.3244], ["H", 0.3333, 0.5, 0.3244], ["H", 0.5, 0.8333, 0.3244], ["H", 0.6667, 0.6667, 0.3244], ["H", 0.6667, 0.1667, 0.3244], ["H", 0.8333, 0.5, 0.3244], ["H", 0.0, 0.8333, 0.3244], ["H", 1.0, 0.3333, 0.3244], ["Ga", 0.9977, 0.4986, 0.9988], ["Ga", 0.1776, 0.8343, 0.9992], ["Ga", 0.9997, 0.001, 0.9994], ["Ga", 0.1708, 0.3333, 0.0073], ["Ga", 0.334, 0.6643, 0.999], ["Ga", 0.3365, 0.1704, 0.0001], ["Ga", 0.5086, 0.5022, 0.9999], ["Ga", 0.6681, 0.8407, 0.9972], ["Ga", 0.4994, 0.9991, 0.01], ["Ga", 0.6664, 0.3297, 0.9972], ["Ga", 0.8419, 0.6726, 0.9942], ["Ga", 0.836, 0.1643, 0.0078], ["N", 0.1669, 0.6626, 0.0126], ["N", 0.3355, 0.0046, 0.0146], ["N", 0.1675, 0.1655, 0.0139], ["N", 0.3382, 0.5003, 0.0132], ["N", 0.4994, 0.8309, 0.0135], ["N", 0.5047, 0.3336, 0.013], ["N", 0.6746, 0.6758, 0.0107], ["N", 0.8326, 0.9972, 0.014], ["N", 0.6702, 0.1671, 0.0141], ["N", 0.8308, 0.4993, 0.0109], ["N", 0.0083, 0.8364, 0.0113], ["N", 0.002, 0.333, 0.0137], ["Ga", 0.1667, 0.6665, 0.0522], ["Ga", 0.3302, 0.0001, 0.0541], ["Ga", 0.1665, 0.1644, 0.0536], ["Ga", 0.3363, 0.502, 0.0534], ["Ga", 0.5004, 0.83, 0.0535], ["Ga", 0.501, 0.3336, 0.0523], ["Ga", 0.6696, 0.6684, 0.0511], ["Ga", 0.833, 0.9968, 0.0536], ["Ga", 0.6676, 0.1697, 0.0546], ["Ga", 0.8325, 0.5012, 0.0511], ["Ga", 0.0002, 0.8321, 0.0513], ["Ga", 0.001, 0.3357, 0.0544], ["N", 0.0, 0.5, 0.0656], ["N", 0.1667, 0.8333, 0.0656], ["N", 0.0, 0.0, 0.0656], ["N", 0.1667, 0.3333, 0.0656], ["N", 0.3333, 0.6667, 0.0656], ["N", 0.3333, 0.1667, 0.0656], ["N", 0.5, 0.5, 0.0656], ["N", 0.6667, 0.8333, 0.0656], ["N", 0.5, 0.0, 0.0656], ["N", 0.6667, 0.3333, 0.0656], ["N", 0.8333, 0.6667, 0.0656], ["N", 0.8333, 0.1667, 0.0656], ["Ga", 0.0, 0.5, 0.1052], ["Ga", 0.1667, 0.8333, 0.1052], ["Ga", 0.0, 0.0, 0.1052], ["Ga", 0.1667, 0.3333, 0.1052], ["Ga", 0.3333, 0.6667, 0.1052], ["Ga", 0.3333, 0.1667, 0.1052], ["Ga", 0.5, 0.5, 0.1052], ["Ga", 0.6667, 0.8333, 0.1052], ["Ga", 0.5, 0.0, 0.1052], ["Ga", 0.6667, 0.3333, 0.1052], ["Ga", 0.8333, 0.6667, 0.1052], ["Ga", 0.8333, 0.1667, 0.1052], ["N", 0.1667, 0.6667, 0.1182], ["N", 0.3333, 1.0, 0.1182], ["N", 0.1667, 0.1667, 0.1182], ["N", 0.3333, 0.5, 0.1182], ["N", 0.5, 0.8333, 0.1182], ["N", 0.5, 0.3333, 0.1182], ["N", 0.6667, 0.6667, 0.1182], ["N", 0.8333, 1.0, 0.1182], ["N", 0.6667, 0.1667, 0.1182], ["N", 0.8333, 0.5, 0.1182], ["N", 0.0, 0.8333, 0.1182], ["N", 1.0, 0.3333, 0.1182], ["Ga", 0.1667, 0.6667, 0.1579], ["Ga", 0.3333, 1.0, 0.1579], ["Ga", 0.1667, 0.1667, 0.1579], ["Ga", 0.3333, 0.5, 0.1579], ["Ga", 0.5, 0.8333, 0.1579], ["Ga", 0.5, 0.3333, 0.1579], ["Ga", 0.6667, 0.6667, 0.1579], ["Ga", 0.8333, 1.0, 0.1579], ["Ga", 0.6667, 0.1667, 0.1579], ["Ga", 0.8333, 0.5, 0.1579], ["Ga", 0.0, 0.8333, 0.1579], ["Ga", 1.0, 0.3333, 0.1579], ["N", 0.0, 0.5, 0.1708], ["N", 0.1667, 0.8333, 0.1708], ["N", 0.0, 0.0, 0.1708], ["N", 0.1667, 0.3333, 0.1708], ["N", 0.3333, 0.6667, 0.1708], ["N", 0.3333, 0.1667, 0.1708], ["N", 0.5, 0.5, 0.1708], ["N", 0.6667, 0.8333, 0.1708], ["N", 0.5, 0.0, 0.1708], ["N", 0.6667, 0.3333, 0.1708], ["N", 0.8333, 0.6667, 0.1708], ["N", 0.8333, 0.1667, 0.1708], ["Ga", 0.0, 0.5, 0.2105], ["Ga", 0.1667, 0.8333, 0.2105], ["Ga", 0.0, 0.0, 0.2105], ["Ga", 0.1667, 0.3333, 0.2105], ["Ga", 0.3333, 0.6667, 0.2105], ["Ga", 0.3333, 0.1667, 0.2105], ["Ga", 0.5, 0.5, 0.2105], ["Ga", 0.6667, 0.8333, 0.2105], ["Ga", 0.5, 0.0, 0.2105], ["Ga", 0.6667, 0.3333, 0.2105], ["Ga", 0.8333, 0.6667, 0.2105], ["Ga", 0.8333, 0.1667, 0.2105], ["N", 0.1667, 0.6667, 0.2235], ["N", 0.3333, 1.0, 0.2235], ["N", 0.1667, 0.1667, 0.2235], ["N", 0.3333, 0.5, 0.2235], ["N", 0.5, 0.8333, 0.2235], ["N", 0.5, 0.3333, 0.2235], ["N", 0.6667, 0.6667, 0.2235], ["N", 0.8333, 1.0, 0.2235], ["N", 0.6667, 0.1667, 0.2235], ["N", 0.8333, 0.5, 0.2235], ["N", 0.0, 0.8333, 0.2235], ["N", 1.0, 0.3333, 0.2235], ["H", 0.3333, 1.0, 0.2441], ["H", 0.1667, 0.1667, 0.2441], ["H", 0.3333, 0.5, 0.2441], ["H", 0.5, 0.8333, 0.2441], ["H", 0.6667, 0.6667, 0.2441], ["H", 0.6667, 0.1667, 0.2441], ["H", 0.8333, 0.5, 0.2441], ["H", 0.0, 0.8333, 0.2441], ["H", 1.0, 0.3333, 0.2441], ["O", 0.1901, 0.3758, 0.855], ["O", 0.5228, 0.6721, 0.8514], ["Nd", 0.6129, 0.5261, 0.8607], ["Ca", 0.1665, 0.6405, 0.6993], ["Nd", 0.3281, 0.8461, 0.6343], ["Nd", 0.1052, 0.4341, 0.6342], ["O", 0.8891, 0.5318, 0.7728], ["O", 0.0615, 0.9627, 0.7425], ["Ca", 0.7705, 0.4478, 0.812], ["Ca", 0.8355, 0.1891, 0.6967], ["Nd", 0.8098, 0.9674, 0.6366], ["O", 0.2433, 0.8537, 0.9641], ["O", 0.3535, 0.6586, 0.9628], ["O", 0.7763, 0.2935, 0.7326], ["O", 0.6635, 0.7323, 0.6613], ["Nd", 0.609, 0.1982, 0.8773], ["O", 0.4965, 0.3583, 0.7131], ["O", 0.4062, 0.2031, 0.6045], ["O", 0.1337, 0.6451, 0.6534], ["Nd", 0.6279, 0.7376, 0.8012], ["Nd", 0.2334, 0.391, 0.8082], ["O", 0.4115, 0.7799, 0.9101], ["O", 0.6622, 0.8198, 0.6049], ["Ca", 0.3581, 0.7862, 0.8175], ["Ca", 0.3328, 0.5781, 0.877], ["Ca", 0.5243, 0.6158, 0.6253], ["O", 0.3963, 0.4139, 0.656], ["O", 0.6579, 0.8874, 0.9614], ["O", 0.3758, 0.6157, 0.7955], ["O", 0.2567, 0.2014, 0.798], ["O", 0.2057, 0.8633, 0.8016], ["O", 0.8452, 0.1266, 0.7715], ["Nd", 0.2767, 0.8844, 0.8771], ["Nd", 0.5064, 0.9782, 0.9403], ["Ca", 0.6453, 0.8767, 0.8706], ["O", 0.3313, 0.6422, 0.6094], ["O", 0.0112, 0.3718, 0.8078], ["O", 0.5057, 0.9826, 0.8559], ["Nd", 0.2702, 0.3761, 0.6988], ["Ca", 0.8336, 0.3437, 0.9312], ["O", 0.0295, 0.4701, 0.903], ["O", 0.3674, 0.6242, 0.7033], ["O", 0.192, 0.008, 0.8521], ["O", 0.5043, 0.9911, 0.6057], ["O", 0.4013, 0.0974, 0.7564], ["Nd", 0.3907, 0.0737, 0.7043], ["Nd", 0.1641, 0.6397, 0.9356], ["O", 0.2152, 0.1406, 0.6919], ["O", 0.7073, 0.0742, 0.6604], ["Nd", 0.141, 0.9763, 0.9398], ["O", 0.4282, 0.4627, 0.9025], ["O", 0.0989, 0.7843, 0.9101], ["O", 0.6082, 0.7909, 0.7496], ["Nd", 0.9371, 0.6468, 0.6321], ["Nd", 0.3914, 0.1125, 0.8076], ["O", 0.877, 0.6207, 0.849], ["Nd", 0.6937, 0.4413, 0.7441], ["O", 0.2267, 0.6812, 0.855], ["O", 0.6446, 0.2695, 0.9619], ["O", 0.4717, 0.2807, 0.8572], ["Nd", 0.7824, 0.1252, 0.8166], ["Nd", 0.535, 0.6687, 0.934], ["Nd", 0.0137, 0.9189, 0.6956], ["O", 0.7881, 0.2952, 0.8479], ["Ca", 0.8564, 0.9428, 0.7537], ["O", 0.5503, 0.9964, 0.7129], ["O", 0.7977, 0.6141, 0.713], ["O", 0.2109, 0.37, 0.7495], ["Nd", 0.0736, 0.7718, 0.7617], ["Nd", 0.2355, 0.2129, 0.8752], ["Nd", 0.6059, 0.0608, 0.7581], ["O", 0.7033, 0.4247, 0.9061], ["O", 0.1899, 0.8546, 0.7039], ["O", 0.4121, 0.0766, 0.6559], ["Nd", 0.6328, 0.5053, 0.6779], ["O", 0.0178, 0.9626, 0.6472], ["O", 0.8783, 0.8048, 0.788], ["O", 0.8314, 0.1679, 0.6087], ["O", 0.5714, 0.9314, 0.7994], ["O", 0.0785, 0.085, 0.9072], ["O", 0.7592, 0.6142, 0.6041], ["O", 0.1533, 0.8277, 0.607], ["O", 0.9758, 0.4957, 0.6055], ["Nd", 0.6415, 0.1965, 0.6322], ["O", 0.988, 0.0269, 0.9638], ["O", 0.9965, 0.466, 0.963], ["O", 0.3235, 0.1648, 0.9637], ["O", 0.8462, 0.9907, 0.7072], ["Ca", 0.2383, 0.1728, 0.7528], ["O", 0.5218, 0.4978, 0.9633], ["Nd", 0.008, 0.4808, 0.8576], ["Nd", 0.4948, 0.3249, 0.9339], ["Ca", 0.3561, 0.6184, 0.7501], ["O", 0.8747, 0.6938, 0.958], ["O", 0.7545, 0.4282, 0.6528], ["Ca", 0.8579, 0.6678, 0.9136], ["Nd", 0.9854, 0.3839, 0.7605], ["O", 0.6393, 0.2278, 0.7949], ["O", 0.6143, 0.5246, 0.814], ["O", 0.1708, 0.2985, 0.6078], ["O", 0.8035, 0.9281, 0.8358], ["O", 0.7098, 0.1048, 0.9154], ["O", 0.0633, 0.3566, 0.6801], ["Ca", 0.8538, 0.0051, 0.928], ["Nd", 0.2579, 0.1697, 0.6396], ["O", 0.1499, 0.616, 0.7456], ["Nd", 0.9783, 0.8503, 0.8293], ["Nd", 0.6008, 0.8248, 0.7017], ["O", 0.7333, 0.7878, 0.9052], ["O", 0.4051, 0.0774, 0.9121]]}, "structure_after_r2scan": {"lattice_angstrom": [[9.567, 5.524, 0.0], [-9.567, 5.524, 0.0], [0.0, 0.0, 49.357]], "sites_fractional": [["Ga", 0.0002, 0.4951, 0.5702], ["Ga", 0.1606, 0.8295, 0.5708], ["Ga", 0.9983, 0.9978, 0.5623], ["Ga", 0.1624, 0.3234, 0.572], ["Ga", 0.3315, 0.6663, 0.5724], ["Ga", 0.3363, 0.1638, 0.5707], ["Ga", 0.4988, 0.4988, 0.5614], ["Ga", 0.6647, 0.8349, 0.5692], ["Ga", 0.4938, 0.9939, 0.5713], ["Ga", 0.6677, 0.3346, 0.5621], ["Ga", 0.8216, 0.6609, 0.5701], ["Ga", 0.8322, 0.1669, 0.5726], ["N", 0.1656, 0.6645, 0.5569], ["N", 0.3285, 0.9953, 0.5563], ["N", 0.169, 0.1633, 0.5558], ["N", 0.3282, 0.4953, 0.557], ["N", 0.4963, 0.8304, 0.5563], ["N", 0.4997, 0.3324, 0.554], ["N", 0.6631, 0.6676, 0.5541], ["N", 0.8326, 0.0021, 0.5557], ["N", 0.663, 0.1636, 0.5566], ["N", 0.8359, 0.5006, 0.5552], ["N", 0.9921, 0.8267, 0.556], ["N", 0.9993, 0.3283, 0.5567], ["Ga", 0.1671, 0.6666, 0.5173], ["Ga", 0.3327, 0.9988, 0.5171], ["Ga", 0.1688, 0.1684, 0.516], ["Ga", 0.3299, 0.5001, 0.5164], ["Ga", 0.4984, 0.8325, 0.517], ["Ga", 0.4988, 0.3317, 0.5144], ["Ga", 0.6681, 0.6688, 0.5151], ["Ga", 0.8318, 0.0008, 0.5159], ["Ga", 0.666, 0.1636, 0.5163], ["Ga", 0.8361, 0.5018, 0.5157], ["Ga", 0.9998, 0.8311, 0.5159], ["Ga", 0.9995, 0.3323, 0.5173], ["N", 0.0, 0.5, 0.5029], ["N", 0.1667, 0.8333, 0.5029], ["N", 0.0, 0.0, 0.5029], ["N", 0.1667, 0.3333, 0.5029], ["N", 0.3333, 0.6667, 0.5029], ["N", 0.3333, 0.1667, 0.5029], ["N", 0.5, 0.5, 0.5029], ["N", 0.6667, 0.8333, 0.5029], ["N", 0.5, 0.0, 0.5029], ["N", 0.6667, 0.3333, 0.5029], ["N", 0.8333, 0.6667, 0.5029], ["N", 0.8333, 0.1667, 0.5029], ["Ga", 0.0, 0.5, 0.4632], ["Ga", 0.1667, 0.8333, 0.4632], ["Ga", 0.0, 0.0, 0.4632], ["Ga", 0.1667, 0.3333, 0.4632], ["Ga", 0.3333, 0.6667, 0.4632], ["Ga", 0.3333, 0.1667, 0.4632], ["Ga", 0.5, 0.5, 0.4632], ["Ga", 0.6667, 0.8333, 0.4632], ["Ga", 0.5, 0.0, 0.4632], ["Ga", 0.6667, 0.3333, 0.4632], ["Ga", 0.8333, 0.6667, 0.4632], ["Ga", 0.8333, 0.1667, 0.4632], ["N", 0.1667, 0.6667, 0.4503], ["N", 0.3333, 1.0, 0.4503], ["N", 0.1667, 0.1667, 0.4503], ["N", 0.3333, 0.5, 0.4503], ["N", 0.5, 0.8333, 0.4503], ["N", 0.5, 0.3333, 0.4503], ["N", 0.6667, 0.6667, 0.4503], ["N", 0.8333, 1.0, 0.4503], ["N", 0.6667, 0.1667, 0.4503], ["N", 0.8333, 0.5, 0.4503], ["N", 0.0, 0.8333, 0.4503], ["N", 1.0, 0.3333, 0.4503], ["Ga", 0.1667, 0.6667, 0.4106], ["Ga", 0.3333, 1.0, 0.4106], ["Ga", 0.1667, 0.1667, 0.4106], ["Ga", 0.3333, 0.5, 0.4106], ["Ga", 0.5, 0.8333, 0.4106], ["Ga", 0.5, 0.3333, 0.4106], ["Ga", 0.6667, 0.6667, 0.4106], ["Ga", 0.8333, 1.0, 0.4106], ["Ga", 0.6667, 0.1667, 0.4106], ["Ga", 0.8333, 0.5, 0.4106], ["Ga", 0.0, 0.8333, 0.4106], ["Ga", 1.0, 0.3333, 0.4106], ["N", 0.0, 0.5, 0.3976], ["N", 0.1667, 0.8333, 0.3976], ["N", 0.0, 0.0, 0.3976], ["N", 0.1667, 0.3333, 0.3976], ["N", 0.3333, 0.6667, 0.3976], ["N", 0.3333, 0.1667, 0.3976], ["N", 0.5, 0.5, 0.3976], ["N", 0.6667, 0.8333, 0.3976], ["N", 0.5, 0.0, 0.3976], ["N", 0.6667, 0.3333, 0.3976], ["N", 0.8333, 0.6667, 0.3976], ["N", 0.8333, 0.1667, 0.3976], ["Ga", 0.0, 0.5, 0.358], ["Ga", 0.1667, 0.8333, 0.358], ["Ga", 0.0, 0.0, 0.358], ["Ga", 0.1667, 0.3333, 0.358], ["Ga", 0.3333, 0.6667, 0.358], ["Ga", 0.3333, 0.1667, 0.358], ["Ga", 0.5, 0.5, 0.358], ["Ga", 0.6667, 0.8333, 0.358], ["Ga", 0.5, 0.0, 0.358], ["Ga", 0.6667, 0.3333, 0.358], ["Ga", 0.8333, 0.6667, 0.358], ["Ga", 0.8333, 0.1667, 0.358], ["N", 0.1667, 0.6667, 0.345], ["N", 0.3333, 1.0, 0.345], ["N", 0.1667, 0.1667, 0.345], ["N", 0.3333, 0.5, 0.345], ["N", 0.5, 0.8333, 0.345], ["N", 0.5, 0.3333, 0.345], ["N", 0.6667, 0.6667, 0.345], ["N", 0.8333, 1.0, 0.345], ["N", 0.6667, 0.1667, 0.345], ["N", 0.8333, 0.5, 0.345], ["N", 0.0, 0.8333, 0.345], ["N", 1.0, 0.3333, 0.345], ["H", 0.3333, 1.0, 0.3244], ["H", 0.1667, 0.1667, 0.3244], ["H", 0.3333, 0.5, 0.3244], ["H", 0.5, 0.8333, 0.3244], ["H", 0.6667, 0.6667, 0.3244], ["H", 0.6667, 0.1667, 0.3244], ["H", 0.8333, 0.5, 0.3244], ["H", 0.0, 0.8333, 0.3244], ["H", 1.0, 0.3333, 0.3244], ["Ga", 0.9967, 0.4976, 0.9979], ["Ga", 0.1775, 0.8365, 0.9984], ["Ga", 0.998, 0.9984, 0.9988], ["Ga", 0.1707, 0.3335, 0.006], ["Ga", 0.3312, 0.6626, 0.998], ["Ga", 0.3362, 0.1719, 0.9993], ["Ga", 0.51, 0.5041, 0.9985], ["Ga", 0.6656, 0.8401, 0.996], ["Ga", 0.498, 0.998, 0.0077], ["Ga", 0.665, 0.3286, 0.9965], ["Ga", 0.8453, 0.6712, 0.9933], ["Ga", 0.8356, 0.1647, 0.0067], ["N", 0.1656, 0.6635, 0.0121], ["N", 0.3362, 0.0065, 0.0143], ["N", 0.1658, 0.165, 0.0135], ["N", 0.3388, 0.5001, 0.0128], ["N", 0.4971, 0.8296, 0.0131], ["N", 0.5046, 0.3354, 0.0125], ["N", 0.6765, 0.6769, 0.0101], ["N", 0.8313, 0.997, 0.0134], ["N", 0.6689, 0.166, 0.0137], ["N", 0.83, 0.4971, 0.0109], ["N", 0.0081, 0.8359, 0.0114], ["N", 0.0021, 0.3331, 0.0136], ["Ga", 0.1664, 0.6665, 0.0515], ["Ga", 0.3309, 0.0004, 0.0534], ["Ga", 0.1663, 0.1646, 0.0529], ["Ga", 0.3365, 0.5019, 0.0527], ["Ga", 0.5, 0.8303, 0.0528], ["Ga", 0.5011, 0.3342, 0.0517], ["Ga", 0.6701, 0.6689, 0.0503], ["Ga", 0.8328, 0.9968, 0.0529], ["Ga", 0.6669, 0.169, 0.0539], ["Ga", 0.8322, 0.5008, 0.0506], ["Ga", 0.0003, 0.832, 0.051], ["Ga", 0.001, 0.3357, 0.0538], ["N", 0.0, 0.5, 0.0656], ["N", 0.1667, 0.8333, 0.0656], ["N", 0.0, 0.0, 0.0656], ["N", 0.1667, 0.3333, 0.0656], ["N", 0.3333, 0.6667, 0.0656], ["N", 0.3333, 0.1667, 0.0656], ["N", 0.5, 0.5, 0.0656], ["N", 0.6667, 0.8333, 0.0656], ["N", 0.5, 0.0, 0.0656], ["N", 0.6667, 0.3333, 0.0656], ["N", 0.8333, 0.6667, 0.0656], ["N", 0.8333, 0.1667, 0.0656], ["Ga", 0.0, 0.5, 0.1052], ["Ga", 0.1667, 0.8333, 0.1052], ["Ga", 0.0, 0.0, 0.1052], ["Ga", 0.1667, 0.3333, 0.1052], ["Ga", 0.3333, 0.6667, 0.1052], ["Ga", 0.3333, 0.1667, 0.1052], ["Ga", 0.5, 0.5, 0.1052], ["Ga", 0.6667, 0.8333, 0.1052], ["Ga", 0.5, 0.0, 0.1052], ["Ga", 0.6667, 0.3333, 0.1052], ["Ga", 0.8333, 0.6667, 0.1052], ["Ga", 0.8333, 0.1667, 0.1052], ["N", 0.1667, 0.6667, 0.1182], ["N", 0.3333, 1.0, 0.1182], ["N", 0.1667, 0.1667, 0.1182], ["N", 0.3333, 0.5, 0.1182], ["N", 0.5, 0.8333, 0.1182], ["N", 0.5, 0.3333, 0.1182], ["N", 0.6667, 0.6667, 0.1182], ["N", 0.8333, 1.0, 0.1182], ["N", 0.6667, 0.1667, 0.1182], ["N", 0.8333, 0.5, 0.1182], ["N", 0.0, 0.8333, 0.1182], ["N", 1.0, 0.3333, 0.1182], ["Ga", 0.1667, 0.6667, 0.1579], ["Ga", 0.3333, 1.0, 0.1579], ["Ga", 0.1667, 0.1667, 0.1579], ["Ga", 0.3333, 0.5, 0.1579], ["Ga", 0.5, 0.8333, 0.1579], ["Ga", 0.5, 0.3333, 0.1579], ["Ga", 0.6667, 0.6667, 0.1579], ["Ga", 0.8333, 1.0, 0.1579], ["Ga", 0.6667, 0.1667, 0.1579], ["Ga", 0.8333, 0.5, 0.1579], ["Ga", 0.0, 0.8333, 0.1579], ["Ga", 1.0, 0.3333, 0.1579], ["N", 0.0, 0.5, 0.1708], ["N", 0.1667, 0.8333, 0.1708], ["N", 0.0, 0.0, 0.1708], ["N", 0.1667, 0.3333, 0.1708], ["N", 0.3333, 0.6667, 0.1708], ["N", 0.3333, 0.1667, 0.1708], ["N", 0.5, 0.5, 0.1708], ["N", 0.6667, 0.8333, 0.1708], ["N", 0.5, 0.0, 0.1708], ["N", 0.6667, 0.3333, 0.1708], ["N", 0.8333, 0.6667, 0.1708], ["N", 0.8333, 0.1667, 0.1708], ["Ga", 0.0, 0.5, 0.2105], ["Ga", 0.1667, 0.8333, 0.2105], ["Ga", 0.0, 0.0, 0.2105], ["Ga", 0.1667, 0.3333, 0.2105], ["Ga", 0.3333, 0.6667, 0.2105], ["Ga", 0.3333, 0.1667, 0.2105], ["Ga", 0.5, 0.5, 0.2105], ["Ga", 0.6667, 0.8333, 0.2105], ["Ga", 0.5, 0.0, 0.2105], ["Ga", 0.6667, 0.3333, 0.2105], ["Ga", 0.8333, 0.6667, 0.2105], ["Ga", 0.8333, 0.1667, 0.2105], ["N", 0.1667, 0.6667, 0.2235], ["N", 0.3333, 1.0, 0.2235], ["N", 0.1667, 0.1667, 0.2235], ["N", 0.3333, 0.5, 0.2235], ["N", 0.5, 0.8333, 0.2235], ["N", 0.5, 0.3333, 0.2235], ["N", 0.6667, 0.6667, 0.2235], ["N", 0.8333, 1.0, 0.2235], ["N", 0.6667, 0.1667, 0.2235], ["N", 0.8333, 0.5, 0.2235], ["N", 0.0, 0.8333, 0.2235], ["N", 1.0, 0.3333, 0.2235], ["H", 0.3333, 1.0, 0.2441], ["H", 0.1667, 0.1667, 0.2441], ["H", 0.3333, 0.5, 0.2441], ["H", 0.5, 0.8333, 0.2441], ["H", 0.6667, 0.6667, 0.2441], ["H", 0.6667, 0.1667, 0.2441], ["H", 0.8333, 0.5, 0.2441], ["H", 0.0, 0.8333, 0.2441], ["H", 1.0, 0.3333, 0.2441], ["O", 0.1985, 0.3796, 0.8541], ["O", 0.5199, 0.6855, 0.8531], ["Nd", 0.604, 0.5357, 0.8617], ["Ca", 0.1697, 0.6632, 0.7006], ["Nd", 0.2998, 0.8695, 0.6374], ["Nd", 0.1513, 0.4591, 0.6375], ["O", 0.8709, 0.543, 0.7717], ["O", 0.0627, 0.9586, 0.7436], ["Ca", 0.7516, 0.4458, 0.81], ["Ca", 0.8558, 0.2023, 0.6981], ["Nd", 0.8083, 0.9776, 0.6389], ["O", 0.2513, 0.8655, 0.9639], ["O", 0.3364, 0.6457, 0.9619], ["O", 0.7816, 0.3073, 0.7312], ["O", 0.6566, 0.7533, 0.6627], ["Nd", 0.6033, 0.2063, 0.8759], ["O", 0.5088, 0.4036, 0.7093], ["O", 0.3832, 0.2012, 0.6053], ["O", 0.1384, 0.6507, 0.6543], ["Nd", 0.624, 0.7434, 0.8002], ["Nd", 0.2205, 0.4025, 0.8079], ["O", 0.3969, 0.7798, 0.9107], ["O", 0.6788, 0.8278, 0.605], ["Ca", 0.3713, 0.8066, 0.8184], ["Ca", 0.3192, 0.5842, 0.8754], ["Ca", 0.5182, 0.6451, 0.6273], ["O", 0.3695, 0.4391, 0.6543], ["O", 0.6453, 0.8857, 0.9608], ["O", 0.3773, 0.6259, 0.7966], ["O", 0.2524, 0.2206, 0.7973], ["O", 0.2343, 0.8915, 0.8012], ["O", 0.8453, 0.1498, 0.7713], ["Nd", 0.2669, 0.8933, 0.8757], ["Nd", 0.5001, 0.9825, 0.9368], ["Ca", 0.6375, 0.8911, 0.8715], ["O", 0.3323, 0.6527, 0.6095], ["O", 0.0034, 0.392, 0.8076], ["O", 0.492, 0.9883, 0.8561], ["Nd", 0.2794, 0.4005, 0.702], ["Ca", 0.8302, 0.3445, 0.93], ["O", 0.0188, 0.4915, 0.9031], ["O", 0.3694, 0.6427, 0.7057], ["O", 0.1865, 0.0194, 0.8514], ["O", 0.4839, 0.9864, 0.6077], ["O", 0.4187, 0.1392, 0.7525], ["Nd", 0.3909, 0.0814, 0.7047], ["Nd", 0.1544, 0.65, 0.9365], ["O", 0.2221, 0.1608, 0.6974], ["O", 0.7105, 0.0825, 0.6639], ["Nd", 0.149, 0.9901, 0.9381], ["O", 0.4224, 0.4607, 0.9027], ["O", 0.1019, 0.7986, 0.9105], ["O", 0.6206, 0.7792, 0.7513], ["Nd", 0.9295, 0.6077, 0.6328], ["Nd", 0.3793, 0.1287, 0.8111], ["O", 0.8702, 0.6435, 0.8567], ["Nd", 0.7103, 0.4653, 0.7363], ["O", 0.2165, 0.6915, 0.8541], ["O", 0.6387, 0.2656, 0.9614], ["O", 0.4663, 0.2856, 0.8562], ["Nd", 0.7823, 0.1419, 0.8162], ["Nd", 0.5174, 0.6652, 0.9324], ["Nd", 0.0225, 0.939, 0.6965], ["O", 0.7857, 0.3093, 0.848], ["Ca", 0.8624, 0.9599, 0.7559], ["O", 0.5314, 0.9861, 0.7173], ["O", 0.8132, 0.6284, 0.7038], ["O", 0.2006, 0.3894, 0.7496], ["Nd", 0.0644, 0.7832, 0.7686], ["Nd", 0.2396, 0.2256, 0.8753], ["Nd", 0.6044, 0.0875, 0.7595], ["O", 0.6946, 0.4183, 0.9057], ["O", 0.2002, 0.876, 0.694], ["O", 0.4126, 0.0994, 0.6565], ["Nd", 0.6323, 0.5286, 0.674], ["O", 0.0268, 0.0107, 0.6501], ["O", 0.8875, 0.8268, 0.7926], ["O", 0.8055, 0.1497, 0.6085], ["O", 0.5831, 0.941, 0.798], ["O", 0.0753, 0.089, 0.907], ["O", 0.7684, 0.6123, 0.6045], ["O", 0.1294, 0.819, 0.6072], ["O", 0.987, 0.4786, 0.6069], ["Nd", 0.6351, 0.1872, 0.6352], ["O", 0.9817, 0.0121, 0.9631], ["O", 0.9956, 0.4594, 0.9625], ["O", 0.3219, 0.1761, 0.9632], ["O", 0.8491, 0.9972, 0.7097], ["Ca", 0.2364, 0.1826, 0.7526], ["O", 0.5292, 0.5092, 0.962], ["Nd", 0.9884, 0.51, 0.8587], ["Nd", 0.4954, 0.3308, 0.9331], ["Ca", 0.3503, 0.6404, 0.752], ["O", 0.8961, 0.6844, 0.9581], ["O", 0.7321, 0.4184, 0.6509], ["Ca", 0.8587, 0.6679, 0.9116], ["Nd", 0.9819, 0.404, 0.7611], ["O", 0.6212, 0.2223, 0.7987], ["O", 0.6209, 0.5436, 0.8168], ["O", 0.1592, 0.2955, 0.6081], ["O", 0.8042, 0.9557, 0.8388], ["O", 0.6998, 0.102, 0.9126], ["O", 0.0766, 0.3677, 0.6806], ["Ca", 0.8495, 0.0003, 0.927], ["Nd", 0.2572, 0.1942, 0.6424], ["O", 0.1438, 0.6421, 0.7469], ["Nd", 0.9549, 0.8705, 0.8354], ["Nd", 0.6042, 0.8351, 0.7055], ["O", 0.7226, 0.7822, 0.9065], ["O", 0.3973, 0.0898, 0.9114]]}, "definitions": "The barrier for holes is the channel's valence edge less the insulator's, and that for electrons is the insulator's conduction edge less the channel's. By our own rule, the glass's valence edge passes over one filled level for every 20 anions, which in oxides usually puts it 0.2 to 0.7 eV under the highest, and with nitrogen can put it further. Its conduction edge passes over up to as many empty levels that are spread over fewer than ten atoms.", "run_times": ["r²SCAN and HSE06 on the channel's crystal in our DFT code (4 atoms): 11 s on 16 vCPUs (Intel Xeon).", "melt, quench and vibrations of the glass with PET-MAD, 6 runs (94 atoms): 1,432 to 1,549 s each on 4 vCPUs (AMD EPYC).", "r²SCAN relaxation of the glass in our DFT code, 6 runs (94 atoms): 232 to 906 s each on 16 vCPUs (AMD EPYC, Intel Xeon).", "levels of the glass in our DFT code, once with HSE06 and twice with dielectric-dependent PBE0, 6 runs (94 atoms): 239 to 654 s each on 16 vCPUs (AMD EPYC, Intel Xeon).", "melt and quench of the insulator on the channel with PET-MAD, 10 runs (278 atoms): 855 to 1,534 s each on 16 vCPUs (AMD EPYC, Intel Xeon).", "r²SCAN relaxation of the stack in our DFT code, 10 runs (368 atoms): 511 to 2,092 s each on 16 vCPUs (AMD EPYC, Intel Xeon)."]}